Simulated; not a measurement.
{"molecule": "BF2(OH2)", "what": "The cross section and rate for the ionisation of aquadifluoroboron by electrons, with its polarisability, in the gas", "formula": "H2BF2O", "ligands": {"OH2": "aqua"}, "about": "Each species is calculated as one molecule in vacuum, in its lowest form found. Molecules are chosen to fill series, and some have never been made.", "series": ["The ions of B(OH2)X2, in the gas", "The ions of BFₙ(OH2), in the gas"], "method": {"structure": "The lowest form found of the neutral, a doublet, from starts that the learned potential OrbMol-v2 proposed. It was relaxed in ωB97X-D3(BJ), in PySCF.", "cross_section": "The binary-encounter-Bethe (BEB) model of Kim and Rudd (Phys. Rev. A 50, 3954), a formula with no fitted constant, on the binding and kinetic energies of Hartree–Fock orbitals from PySCF 2.15.1. Those are in def2-TZVP. The level with the largest share (100%) of the orbital that ωB97X-D3(BJ)'s ion lacks is moved to ωB97M-V's vertical ionisation energy, as is any that lies above that, and the others keep Hartree–Fock's energies, which are often too deep. The rates depend strongly on those levels, so they're rougher than the peak. It's the total over all the ions that a collision gives, but leaves out excitation followed by autoionisation. Orbitals of like energies are listed together.", "on_G₀W₀'s_levels": "The same sum, on ωB97X-D3(BJ)'s orbitals in that basis, with their binding energies from PySCF's G₀W₀ (density-fitted, by analytic continuation), and with no level moved. Each estimates a band of the photoelectron spectrum, without spin–orbit coupling, though beyond about 20 eV a real band often breaks up into satellites. Levels that DFT puts deeper than 40 eV only keep DFT's energies, and are marked so. A level's make-up is Löwdin's, in the free atoms' orbitals. Each spin has levels of its own, which only roughly stand for the ion's multiplets.", "dipole_and_polarisability": "ωB97M-V without its VV10 term, in PySCF, with all electrons in x2c-TZVPPall and diffuse functions. The polarisability is the electronic part alone, from the dipole in small static fields."}, "checks_against_measurements": ["On 13 measured peak cross sections of main-group molecules (etchants, CO2 and halides of Si, Ga, Ge and Sn), BEB on Hartree–Fock's levels is off by a mean of 1.54 Å² (20.6%), and it misses the limits that were set beforehand (20% in values, 50% in their differences, and 85% of those with the right sign). Its mean signed error is -9.8%, and its largest is 3.71 Å². Its differences between related molecules are 38% off, and 10 of the 11 that are clearly not zero have the right sign. On those 13, BEB on G₀W₀'s levels is off by 22.7%, and misses the limits too. On 7 more (alcohols, oxides of nitrogen and C2H2), which are too few to judge, the two are off by 12.5% and 20.6%, or 16.1% and 19.5% with a rough value for SiMe4.", "The rates, and the cross sections away from the peak, aren't checked.", "On 240 measured photoelectron bands up to 20 eV, of 50 small closed-shell molecules with no metal (matched in order), G₀W₀ is off by a mean of 0.24 eV (1.6%) and at most 1.0 eV, which passes the limit of 3% that was set beforehand. On 58 measured first bands of closed shells, many with heavy atoms, G₀W₀ is off by a mean of 0.15 eV (1.3%) and at most 0.5 eV, which passes the limit of 3% that was set beforehand. Radicals' aren't checked.", "On 16 measured polarisabilities (of hydrides, halides, three metallocenes and OsO4), ωB97M-V is off by a mean of 0.31 Å³ (3.6%), which passes the limit of 6% that was set beforehand, as do its trends. It had no case like this one, so this counts as unchecked."], "vertical_ionisation_energy_eV": {"ωB97M-V": 7.93, "PBE0-D3(BJ)": 8.2, "r²SCAN-D4": 8.18, "B2GP-PLYP-D3(BJ)": 8.12, "CCSD(T)": 8.11}, "Hartree–Fock_orbitals_[binding_eV,kinetic_eV,electrons]": [[9.2, 42.4, 1, "moved to the ionisation energy"], [16.2, 69.8, 1], [16.7, 73.7, 1], [16.8, 88.6, 2], [17.2, 85.1, 2], [17.5, 72.0, 2], [18.1, 75.1, 1], [19.1, 71.2, 1], [19.4, 79.9, 1], [19.7, 68.0, 2], [19.8, 73.6, 1], [21.6, 73.1, 2], [22.0, 50.1, 2], [39.3, 72.1, 2], [43.1, 103.6, 3], [43.8, 100.6, 1], [209.5, 296.9, 2], [562.1, 794.4, 2], [715.0, 1013.3, 4]], "BEB_cross_section_Å²": {"8 eV": 0.00619, "10 eV": 0.201, "12 eV": 0.384, "15 eV": 0.604, "20 eV": 1.16, "30 eV": 2.88, "50 eV": 4.76, "70 eV": 5.53, "100 eV": 5.83, "200 eV": 5.22, "500 eV": 3.38, "1000 eV": 2.14}, "its_peak": {"eV": 104, "Å²": 5.83}, "BEB_rate_coefficient_for_Maxwellian_electrons_m³_per_s": {"kT = 2 eV": {"value": 2e-16, "with_the_methods'_highest_and_lowest_ionisation_energies": [1.7e-16, 2e-16]}, "kT = 3 eV": {"value": 1.1e-15, "with_the_methods'_highest_and_lowest_ionisation_energies": [9.5e-16, 1.1e-15]}, "kT = 5 eV": {"value": 5.6e-15, "with_the_methods'_highest_and_lowest_ionisation_energies": [5.2e-15, 5.6e-15]}, "kT = 10 eV": {"value": 3e-14, "with_the_methods'_highest_and_lowest_ionisation_energies": [2.9e-14, 3e-14]}}, "on_G₀W₀'s_levels": {"G₀W₀_levels_[binding_eV,kinetic_eV,electrons,make-up]": [[8.1, 44.6, 1, "37% B 2s, 33% B 2p"], [14.7, 75.6, 1, "54% O 2p, 45% F 2p"], [14.8, 90.3, 2, "98% F 2p"], [15.0, 77.8, 1, "53% F 2p, 45% O 2p"], [15.2, 87.1, 2, "98% F 2p"], [15.8, 74.7, 1, "53% F 2p, 36% O 2p"], [15.9, 72.3, 1, "50% O 2p, 40% F 2p"], [16.3, 69.7, 1, "62% F 2p, 24% O 2p"], [16.9, 67.5, 1, "65% F 2p"], [17.8, 82.0, 2, "88% F 2p"], [18.0, 66.1, 2, "48% F 2p, 34% O 2p"], [19.6, 71.1, 2, "56% F 2p, 22% O 2p"], [21.1, 50.8, 2, "69% O 2p, 26% H 1s"], [34.6, 73.0, 2, "69% O 2s, 22% H 1s"], [36.9, 106.2, 2, "84% F 2s"], [37.7, 100.0, 2, "79% F 2s"], [188.9, 296.5, 2, "100% B 1s", "DFT's"], [525.5, 793.8, 2, "100% O 1s", "DFT's"], [673.4, 1012.8, 4, "100% F 1s", "DFT's"]], "BEB_cross_section_Å²": {"10 eV": 0.162, "12 eV": 0.332, "15 eV": 0.548, "20 eV": 1.48, "30 eV": 3.48, "50 eV": 5.56, "70 eV": 6.37, "100 eV": 6.65, "200 eV": 5.88, "500 eV": 3.79, "1000 eV": 2.39}, "its_peak": {"eV": 100, "Å²": 6.65}, "BEB_rate_coefficient_for_Maxwellian_electrons_m³_per_s": {"kT = 2 eV": 1.7e-16, "kT = 3 eV": 1.1e-15, "kT = 5 eV": 6.3e-15, "kT = 10 eV": 3.5e-14}, "agreement": "Its first level, at 8.15 eV, is 3% above ωB97M-V's vertical ionisation energy. Its peak is 14% above that on Hartree–Fock's levels, and its rate at kT = 3 eV is 1% below theirs."}, "in_ωB97M-V": {"dipole_moment_D": 4.25, "mean_polarisability_Å³": 4.96}, "atoms_in_ωB97X-D3(BJ)_Å": "B 0.000 0.000 0.000; F -1.114 -0.571 -0.482; F 0.019 1.340 0.138; O -0.049 -0.509 1.777; H 0.246 -1.427 1.823; H 0.616 0.025 2.233", "run_times": ["ωB97X-D3(BJ) relaxations of a neutral species, with its vibrations, and its single points in four functionals and with spin–orbit coupling, and its ions at that structure, its Hartree–Fock orbitals and its dipole in small fields, in PySCF (6 atoms): 513 s on 4 vCPUs (AMD EPYC).", "ωB97X-D3(BJ) single points of a neutral and its cation, with the neutral's Hartree–Fock orbitals and G0W0 levels, in PySCF (6 atoms): 22 s on 4 vCPUs (AMD EPYC)."]}